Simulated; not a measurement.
{"material": "amorphous Si₇₀N₃₀ at 2.268 g/cm³", "family": "covalent amorphous films", "design": {"base": "Si", "second": "N", "second_percent": 30, "third": null, "third_percent": 0, "fourth": null, "fourth_percent": 0, "packing": 87}, "nominal_atomic_percent": {"N": 30.0, "Si": 70.0}, "method": "One cell of this glass, which learned potentials quenched from the melt and DFT then relaxed. One cell's values scatter about the glass's. Springs hindered gas molecules from forming while it was hot, and where there is Si they also hinder any O from bonding to C or H. The density is an input. So fast a quench leaves far more dangling bonds than a real film has, and the composition may really crystallise or unmix. VASP then calculated the cells in r²SCAN+rVV10 at one k-point, without spin. A cell counts as relaxed if no force is over 0.15 eV/Å. A learned potential proposes how the ions follow a strain or a field, and directions in which it slides are pinned. That can leave one cell's modulus a fifth too high. The moduli are Voigt's averages, an upper bound. Neighbours are counted within 0.4 Å of the sum of their covalent radii but not across four-membered rings, and their means are over the atoms other than hydrogen. The mean bond length averages each kind of bond's median, and leaves out bonds to hydrogen. The formation energy is from the elements' crystals and molecules, whose runs had their own cutoff and k-meshes, with no correction. The electrons' responses are plain r²SCAN's. The spectrum is of independent electrons on a finer mesh, with the empty bands raised by HSE06's shift. The index is at 633 nm, from ε∞ in a finite field, with that spectrum's dispersion. A defect's absorption can pull a cell's index below √ε∞.", "check_against_measurements": {"summary": "Against measurements on deposited films, at their measured densities, this method's mean error, and its root-mean-square error in a change, were: Young's modulus 15% high and 31% (9 cases, and 4 with no value); index 31% high and 76% (10 cases, and 7 with no value); dielectric constant κ 4% low and 23% (13 cases, and 1 with no value). Over amorphous materials of all sorts, they were 1% high and 2% for 50 bond lengths, and 1% high and 13% for 53 coordination numbers. The index did no better than predicting no change. No formation energy or thermal conductivity was compared.", "properties": {"Young's modulus": {"bar": "missed, with an error in a change of 31%, against a bar of 22% and 143% for predicting no change", "least_change_taken_as_resolved": "37%"}, "dielectric constant κ": {"bar": "missed, with an error in a change of 23%, against a bar of 15% and 40% for predicting no change", "least_change_taken_as_resolved": "27%"}, "mean bond length": {"bar": "missed, with an error in a change of 2.7% among films, against a bar of 2% and 22% for predicting no change", "least_change_taken_as_resolved": "4%"}, "mean coordination number": {"bar": "missed, with an error in a change of 13% (15% among films), against a bar of 10% and 69% for predicting no change", "least_change_taken_as_resolved": "17%"}}, "failed": {"refractive index": "an error in a change of 76%, against a bar of 3.5% and 18% for predicting no change"}}, "atoms_in_the_cell": {"N": 30, "Si": 70}, "density_g_per_cm3": 2.268, "youngs_modulus_gpa": 126.281, "mean_coordination": 3.66, "mean_bond_length_angstrom": 2.091, "formation_energy_ev_per_atom": -0.345, "pressure_gpa": -5.089, "static_dielectric_constant": 12.051, "refractive_index": 3.498, "bulk_modulus_gpa": 73.899, "shear_modulus_gpa": 51.959, "electronic_dielectric_constant": 9.314, "hse06_gap_between_levels_at_gamma_ev": 1.271, "failures": [], "structure_from_the_learned_potential": {"cubic_cell_side_angstrom": 12.044, "positions_angstrom": {"N": [[8.411, 3.546, 6.078], [4.759, 1.383, 0.478], [0.388, 5.943, 4.304], [6.175, 0.77, 2.869], [4.142, 2.547, 3.089], [6.122, 4.387, 7.607], [2.773, 5.608, 0.054], [0.514, 4.7, 1.687], [10.049, 3.173, 0.968], [1.695, 3.62, 4.223], [7.579, 6.412, 3.588], [2.49, 2.89, 0.622], [5.055, 4.146, 0.968], [9.824, 6.476, 5.426], [2.693, 6.768, 5.796], [0.098, 7.373, 6.768], [10.539, 5.957, 0.288], [3.059, 5.115, 2.776], [1.066, 4.673, 6.84], [4.207, 4.365, 5.386], [8.67, 1.134, 4.71], [10.051, 5.187, 2.929], [11.105, 3.766, 5.357], [6.115, 2.425, 5.205], [7.812, 5.137, 1.064], [6.837, 4.282, 10.548], [8.039, 3.41, 3.223], [4.118, 4.734, 9.727], [6.875, 11.427, 0.937], [7.31, 2.371, 0.742]], "Si": [[1.555, 4.333, 0.306], [7.519, 10.884, 7.296], [10.364, 1.363, 7.791], [5.023, 10.972, 7.311], [5.038, 8.544, 7.419], [3.419, 10.33, 12.043], [8.023, 6.632, 5.292], [9.482, 0.718, 9.911], [8.293, 8.435, 0.525], [5.172, 7.384, 9.567], [5.219, 3.356, 6.421], [9.515, 5.323, 8.243], [7.646, 4.908, 6.876], [10.244, 10.384, 9.679], [1.103, 4.589, 8.597], [8.697, 2.44, 1.869], [8.611, 4.58, 10.29], [9.698, 9.488, 7.443], [1.209, 10.25, 11.418], [11.335, 11.48, 3.375], [5.161, 1.485, 4.039], [2.984, 8.464, 6.283], [7.794, 2.629, 4.764], [3.39, 3.833, 3.945], [2.198, 2.087, 11.091], [10.943, 10.852, 5.712], [0.262, 12.023, 7.378], [10.036, 2.836, 11.236], [2.023, 1.246, 6.458], [11.675, 7.151, 11.683], [6.288, 1.014, 1.131], [10.358, 9.16, 11.736], [3.273, 6.105, 10.464], [9.104, 0.218, 6.129], [3.888, 0.451, 11.302], [8.795, 6.138, 11.986], [0.223, 3.316, 10.505], [1.101, 8.456, 1.004], [3.225, 9.057, 2.046], [7.011, 10.283, 11.661], [0.807, 3.359, 5.676], [7.344, 11.68, 9.622], [1.334, 4.967, 3.178], [3.981, 5.51, 1.311], [1.068, 6.188, 5.923], [1.114, 8.328, 7.906], [4.983, 7.601, 1.366], [5.04, 0.386, 9.175], [1.134, 6.697, 9.681], [10.029, 3.501, 6.719], [4.291, 6.092, 5.734], [9.188, 0.431, 3.148], [10.414, 7.19, 6.946], [5.767, 4.968, 9.302], [7.126, 11.339, 2.731], [3.89, 1.994, 7.795], [5.156, 8.849, 11.399], [8.29, 5.059, 2.756], [3.8, 11.952, 5.335], [11.727, 10.291, 1.272], [10.842, 4.692, 1.467], [4.061, 2.718, 1.32], [3.711, 9.79, 4.302], [6.188, 9.53, 4.028], [10.793, 5.342, 4.479], [0.459, 10.328, 9.077], [6.663, 3.988, 0.296], [3.024, 3.46, 9.324], [6.981, 7.789, 2.61], [7.044, 8.732, 6.1]]}}, "structure_relaxed_by_dft": {"cubic_cell_side_angstrom": 12.044, "positions_angstrom": {"N": [[8.4, 3.534, 6.087], [4.761, 1.371, 0.488], [0.39, 5.936, 4.314], [6.174, 0.743, 2.875], [4.153, 2.539, 3.083], [6.114, 4.402, 7.596], [2.793, 5.606, 0.058], [0.52, 4.698, 1.693], [10.038, 3.177, 0.98], [1.698, 3.626, 4.227], [7.612, 6.42, 3.578], [2.496, 2.898, 0.642], [5.064, 4.151, 0.973], [9.822, 6.468, 5.425], [2.701, 6.741, 5.78], [0.099, 7.36, 6.775], [10.542, 5.945, 0.288], [3.069, 5.126, 2.787], [1.07, 4.66, 6.844], [4.208, 4.351, 5.37], [8.677, 1.148, 4.715], [10.054, 5.176, 2.931], [11.109, 3.754, 5.363], [6.106, 2.425, 5.21], [7.812, 5.132, 1.064], [6.838, 4.275, 10.545], [8.043, 3.41, 3.231], [4.115, 4.721, 9.727], [6.913, 11.425, 0.947], [7.309, 2.371, 0.756]], "Si": [[1.572, 4.346, 0.324], [7.46, 11.02, 7.304], [10.365, 1.375, 7.807], [5.037, 10.998, 7.333], [5.069, 8.582, 7.472], [3.392, 10.305, 11.997], [8.031, 6.623, 5.283], [9.462, 0.735, 9.927], [8.31, 8.427, 0.53], [5.196, 7.383, 9.585], [5.202, 3.353, 6.425], [9.518, 5.302, 8.227], [7.645, 4.908, 6.864], [10.17, 10.35, 9.67], [1.097, 4.576, 8.609], [8.689, 2.435, 1.879], [8.608, 4.585, 10.283], [9.657, 9.465, 7.368], [1.174, 10.257, 11.368], [11.406, 11.642, 3.344], [5.166, 1.475, 4.042], [3.038, 8.41, 6.302], [7.785, 2.628, 4.769], [3.387, 3.815, 3.933], [2.19, 2.087, 11.12], [10.896, 10.815, 5.652], [0.205, 11.986, 7.341], [10.04, 2.838, 11.255], [2.005, 1.199, 6.452], [11.681, 7.15, 11.697], [6.293, 1.002, 1.135], [10.38, 9.164, 11.776], [3.285, 6.109, 10.46], [9.121, 0.241, 6.139], [3.877, 0.434, 11.327], [8.793, 6.135, 11.983], [0.224, 3.311, 10.519], [1.047, 8.503, 0.981], [3.193, 9.067, 2.036], [7.006, 10.271, 11.672], [0.808, 3.346, 5.677], [7.318, 11.731, 9.638], [1.337, 4.973, 3.186], [4.001, 5.525, 1.318], [1.072, 6.171, 5.93], [1.113, 8.302, 7.919], [4.99, 7.624, 1.396], [5.006, 0.41, 9.191], [1.137, 6.68, 9.695], [10.024, 3.484, 6.718], [4.296, 6.095, 5.503], [9.185, 0.423, 3.164], [10.412, 7.165, 6.945], [5.763, 4.957, 9.307], [7.153, 11.332, 2.743], [3.857, 1.997, 7.793], [5.168, 8.854, 11.414], [8.297, 5.053, 2.748], [3.814, 11.951, 5.334], [11.732, 10.417, 1.203], [10.846, 4.695, 1.47], [4.073, 2.72, 1.32], [3.741, 9.778, 4.323], [6.229, 9.52, 4.065], [10.796, 5.329, 4.48], [0.396, 10.308, 9.042], [6.67, 3.985, 0.299], [3.002, 3.449, 9.334], [7.023, 7.806, 2.61], [7.099, 8.7, 6.147]]}}, "run_times": ["melt and quenches on learned NEPs in LAMMPS, and an anneal on PET-MAD-S 1.6, 6 runs (100 atoms): 3,555 to 4,152 s each on 4 vCPUs (AMD EPYC).", "r²SCAN+rVV10 relaxation in VASP, 6 runs (100 atoms): 498 to 1,615 s each on 16 vCPUs (AMD EPYC, Intel Xeon).", "r²SCAN response to a field in VASP, 3 runs (100 atoms): 1,474 to 1,854 s each on 16 vCPUs (AMD EPYC).", "r²SCAN response to a field in VASP (again, by damped steps, as the Born charges had missed their sum rule) (100 atoms): 4,350 s on 16 vCPUs (Intel Xeon).", "r²SCAN+rVV10 force constants in VASP, 3 runs (100 atoms): 439 to 1,104 s each on 16 vCPUs (AMD EPYC, Intel Xeon).", "r²SCAN+rVV10 elastic constants in VASP, 6 runs (100 atoms): 994 to 1,419 s each on 16 vCPUs (AMD EPYC, Intel Xeon).", "HSE06 levels in VASP, 4 runs (100 atoms): 92 to 239 s each on 16 vCPUs (AMD EPYC).", "r²SCAN optical spectrum in VASP, 4 runs (100 atoms): 494 to 1,106 s each on 16 vCPUs (AMD EPYC, Intel Xeon).", "r²SCAN response to a field in VASP, with no result: 65 s on 16 vCPUs (AMD EPYC)."]}